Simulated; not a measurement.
{"formula": "Ce2WC2", "space_group": "P4_2/mnm", "property": "surface energy and work function", "of": {"face": "(1 0 1)", "terminations": ["Ce, with C at 0.15 Å beneath it as cut", "W, with CeC at 0.15 Å beneath it as cut"]}, "method": {"name": "r²SCAN on a slab", "program": "dft", "known_error": "In our r²SCAN tests on four faces of Fe and Ni, work functions were 0.25 to 1.0 eV too low, and Fe's mean surface energy matched measurement; other magnets' are untested."}, "notes": ["The slab was started in the crystal's magnetic order, and no other was tried at the face.", "Its f electrons can settle in other orbitals than the crystal's, which isn't checked directly. In our tests that moved a metal's surface energy by about 0.1 J/m², and made an oxide's far too high.", "The surface stress is rough: in our test on one face of a metal, it went from 0.8 to 1.9 N/m with the mesh and the thickness.", "The moments are sizes, for each element's outermost atoms, however deep those lie. Each is within a sphere whose radius is about 0.4 of its atom's shortest bond, so a change in that bond at the face changes the value by that alone.", "The cut breaks 20.8 Ce–W (3.32 to 3.60 Å), 11.9 Ce–C (2.51 to 2.64 Å), 11.9 Ce–Ce (2.99 to 3.51 Å) and 3.0 W–C (2.08 Å) bonds per nm², for the two new faces together.", "The slab's two sides differ, so its energy and stress are their means, and any pair of numbers is in the order of the terminations.", "The slab is bare and stoichiometric. A learned potential (PET-OMat) chose its cut and starting positions, from which r²SCAN relaxed it, with its middle held. A reconstruction may have been missed, and no other thickness was tried.", "The values leave out spin–orbit coupling.", "The remaining notes are on the crystal's structure and ground state.", "r²SCAN leaves the 4f electron of trivalent Ce at the Fermi level, which can make an insulator a metal. A partly filled 4f shell has several states in r²SCAN, and a calculation can end in one that is up to 0.1 eV per atom above the lowest."], "caution": "Some of these results are doubtful; see the notes after them.", "values": {"mean_surface_energy_J_per_m2": 1.7, "work_function_eV": [2.5, 3.06], "mean_tensile_surface_stress_averaged_over_directions_N_per_m": 0.9, "outer_atoms_move_out_from_slab_middle_A": [{"Ce": 0.13}, {"W": -0.14}], "moment_within_spheres_of_topmost_atoms_μB": [{"Ce": 0.99}, {"Ce": 1.04}], "their_moment_within_spheres_in_the_crystal_μB": [{"Ce": 0.46}, {"Ce": 0.46}]}, "structure": {"cell": {"a": 5.656, "c": 10.497}, "sites": [["Ce", "8j", 0.1866, 0.1866, 0.3432], ["W", "4f", 0.1792, 0.1792, 0], ["C", "4c", 0, 0.5, 0], ["C", "4e", 0, 0, 0.1431]], "relaxed_in": "r²SCAN", "starting_structure": "a calculated one from the Materials Project", "slab": {"atoms": 60, "thickness_A": 14.9, "surface_cell": {"a": 5.66, "b": 11.92, "gamma": 90.0}}}, "ground_state": {"method": "r²SCAN", "program": "dft", "energy_above_hull_meV_per_atom": 0, "magnetic_order": "antiferromagnetic", "kind_of_order_is_decided_in_this_method": false}, "notes_on_the_results": {"notes": ["Those differ slightly, which adds to the error of any difference between the runs, and can by itself fail a check.", "Another cut of this face gives 1.73 J/m², as the mean of its two sides.", "The remaining notes are on the crystal's structure and ground state.", "The magnetic order is undecided, since the lowest states are too close to rank with confidence. DFT often gives a metal weak moments that the real one lacks, so this one's may not be real."]}, "run_times": {"this_property": ["The learned potential PET-OMat, first guess at the structure, which DFT may not use (20 atoms): 8 s on 4 vCPUs (AMD EPYC).", "The learned potential PET-OMat, screening and relaxations of candidate slabs, 4 runs: from 57 s (at most 96 atoms, 1 face) to 3.7 min (at most 96 atoms, 10 faces) on 16 vCPUs, summing to 8.3 min.", "r²SCAN relaxation in a fixed cell, 3 runs (spin-polarised, cell with vacuum): from 59 s (20 atoms, 49 k-points, 6 steps) to 30 min (60 atoms, 28 k-points, 9 steps) on 16 vCPUs (AMD EPYC), summing to 51 min.", "r²SCAN single point, 6 runs (spin-polarised): from 54 s (20 atoms, 100 k-points, cell with vacuum) to 23 min (60 atoms, 50 k-points, cell with vacuum) on 16 vCPUs (AMD EPYC), summing to 50 min.", "r²SCAN relaxation in a fixed cell, with its SCF unconverged, 3 runs (28 k-points, spin-polarised, cell with vacuum): from 23 min (40 atoms) to 1.7 h (60 atoms) on 16 vCPUs, summing to 3.4 h.", "r²SCAN relaxation in a fixed cell (40 atoms, 28 k-points, spin-polarised, cell with vacuum, 12 steps): 3.2 h on 32 vCPUs (AMD EPYC).", "r²SCAN single point, with its SCF unconverged (40 atoms, 60 k-points, spin-polarised, cell with vacuum): 62 min on 16 vCPUs (Intel Xeon).", "r²SCAN single point (40 atoms, 60 k-points, spin-polarised, cell with vacuum): 2.2 h on 32 vCPUs (Intel Xeon).", "r²SCAN relaxation in a fixed cell, out of memory (60 atoms, 28 k-points, spin-polarised, cell with vacuum): 4 s on 32 vCPUs (AMD EPYC).", "Together these used 272 vCPU-hours.", "These runs were for 5 cuts of its faces together."]}}